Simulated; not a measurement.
{"material": "amorphous B₀.₉Mg₀.₁O₀.₈₈N₀.₃₈ on Ge", "family": "amorphous insulators on silicon, germanium and other cubic channels", "design": {"channel": "Ge", "host": "B", "guest": "Mg", "share": 0.1, "nitrogen": 0.3}, "what": "one cell of amorphous B₀.₉Mg₀.₁O₀.₈₈N₀.₃₈", "formula": "Mg6B55N23O54", "method": "Quenched from the melt with the learned potential PET-MAD, which also gave the vibrations, and relaxed with its cell in r²SCAN (our DFT code). The gap with vibrations is from one snapshot, so its difference from the gap at rest is noisy. A gap is at Γ. It passes over one filled level for every 20 anions, and up to as many empty ones that are spread over fewer than ten atoms. The optical permittivity is from r²SCAN in VASP.", "check_against_measurements": {"summary": "This method failed its check, against internal photoemission from one group on 12 channels and photoemission from seven groups on silicon. Between channels, a change in the insulator's conduction edge over the channel's valence edge was 0.68 eV off (root mean square), where 0.5 was allowed and predicting no change gives 0.70. A change of insulator was 0.69 eV off for electrons, against 0.64, and 0.87 for holes, against 0.92. Without silica, both were about twice as far off as predicting no change. Against internal photoemission, the conduction edges of insulators other than silica lay 0.5 eV too low on silicon, on average, and 0.5 eV too high on germanium. Barriers for holes were 0.7 eV too high on average, and Al₂O₃'s and HfO₂'s on silicon 0.9 to 2.3 eV too high. Nine of the alloy channels weren't compared, SiGe among them. The channel's gap, which the barrier for electrons subtracts, is unchecked, as are the density, the permittivity and the bonds.", "properties": {}}, "caveats": ["By our own rule, a cell is partly crystallised if its cations' strongest Bragg peak is over half a perfect crystal's. Glassy ones have 0.15 to 0.4 of it, and some lie between.", "The hybrid's gaps of these glasses can miss those of real films by about 2 eV either way. Silica's is 9.9 eV against a measured 8.9 (Afanas'ev and Stesmans, 2000)."], "quench_ps": 14.1, "partly_crystallised": false, "density_g_cm3": 1.742, "optical_permittivity_zz": 2.317, "gap_ev": {"r2scan": 4.439, "hse06": 5.302, "dielectric_dependent_pbe0": 7.611, "dielectric_dependent_pbe0_with_vibrations": 6.346}, "cations": {"B": {"anions_around": 2.818, "median_bond_angstrom": 1.382}, "Mg": {"anions_around": 4.667, "median_bond_angstrom": 2.08}}, "largest_force_left_ev_angstrom": 0.057, "structure_from_learned_potential": {"lattice_angstrom": [[12.252, 0.0, 0.0], [0.0, 12.252, 0.0], [0.0, 0.0, 12.252]], "sites_fractional": [["O", 0.978, 0.0197, 0.1053], ["B", 0.2655, 0.159, 0.0376], ["B", 0.9168, 0.9862, 0.5317], ["B", 0.6286, 0.9527, 0.8449], ["O", 0.5419, 0.1514, 0.1146], ["O", 0.8422, 0.9096, 0.5841], ["B", 0.8738, 0.4828, 0.1822], ["B", 0.4565, 0.2867, 0.7861], ["N", 0.5258, 0.9964, 0.8829], ["Mg", 0.0299, 0.3274, 0.0125], ["O", 0.0863, 0.9821, 0.7604], ["O", 0.697, 0.4435, 0.5929], ["Mg", 0.6623, 0.9523, 0.5996], ["B", 0.0651, 0.7628, 0.976], ["N", 0.3454, 0.7076, 0.9884], ["B", 0.3609, 0.7773, 0.913], ["N", 0.9438, 0.5591, 0.2345], ["Mg", 0.6409, 0.0496, 0.1999], ["O", 0.4746, 0.1445, 0.3809], ["B", 0.0095, 0.7494, 0.7759], ["O", 0.7872, 0.2806, 0.5409], ["O", 0.0753, 0.9904, 0.9427], ["O", 0.3278, 0.2611, 0.3553], ["B", 0.672, 0.5512, 0.5843], ["N", 0.4741, 0.7447, 0.4689], ["B", 0.8904, 0.2169, 0.8194], ["O", 0.8833, 0.0411, 0.4484], ["B", 0.8647, 0.5013, 0.9922], ["Mg", 0.9748, 0.7037, 0.1585], ["B", 0.7964, 0.8687, 0.1182], ["B", 0.467, 0.4773, 0.7529], ["B", 0.9847, 0.3149, 0.403], ["N", 0.2188, 0.4482, 0.5642], ["O", 0.1749, 0.8856, 0.6201], ["N", 0.3865, 0.5037, 0.6707], ["O", 0.8439, 0.5174, 0.4028], ["N", 0.8183, 0.7653, 0.1013], ["O", 0.3649, 0.0593, 0.8393], ["O", 0.0188, 0.9972, 0.5797], ["Mg", 0.7965, 0.161, 0.4015], ["B", 0.7468, 0.7942, 0.8437], ["O", 0.125, 0.4567, 0.9971], ["O", 0.34, 0.7008, 0.7086], ["B", 0.0387, 0.7375, 0.3889], ["B", 0.4361, 0.7164, 0.3519], ["B", 0.1268, 0.2373, 0.2203], ["O", 0.5144, 0.2002, 0.8376], ["B", 0.0992, 0.5545, 0.0037], ["B", 0.3868, 0.6142, 0.0299], ["O", 0.5702, 0.0204, 0.4987], ["O", 0.5981, 0.4766, 0.1475], ["B", 0.8753, 0.0445, 0.1454], ["B", 0.4975, 0.447, 0.1012], ["O", 0.4219, 0.8569, 0.6331], ["O", 0.9833, 0.648, 0.4143], ["O", 0.6663, 0.8541, 0.8902], ["B", 0.704, 0.7247, 0.6604], ["B", 0.3678, 0.157, 0.3641], ["B", 0.7733, 0.4507, 0.3457], ["O", 0.3118, 0.4481, 0.3031], ["B", 0.2585, 0.2374, 0.7295], ["B", 0.3286, 0.476, 0.57], ["B", 0.2815, 0.3423, 0.2965], ["O", 0.994, 0.6379, 0.7693], ["B", 0.474, 0.1009, 0.8525], ["O", 0.1962, 0.3217, 0.2234], ["O", 0.1377, 0.1371, 0.2653], ["O", 0.1793, 0.1998, 0.9928], ["B", 0.448, 0.0773, 0.1225], ["N", 0.9022, 0.4871, 0.8845], ["N", 0.0645, 0.8049, 0.8636], ["B", 0.4588, 0.8873, 0.2226], ["O", 0.7049, 0.3853, 0.4062], ["N", 0.7829, 0.9736, 0.1423], ["B", 0.11, 0.8656, 0.3329], ["B", 0.2015, 0.055, 0.3047], ["O", 0.2982, 0.8227, 0.4857], ["B", 0.7573, 0.0851, 0.7533], ["B", 0.4006, 0.8121, 0.5292], ["O", 0.8248, 0.126, 0.8352], ["N", 0.3565, 0.2738, 0.7386], ["O", 0.6585, 0.1064, 0.3466], ["B", 0.8012, 0.6927, 0.0131], ["O", 0.0253, 0.2536, 0.1659], ["N", 0.4262, 0.525, 0.0639], ["O", 0.8057, 0.7228, 0.9044], ["O", 0.6591, 0.2943, 0.1517], ["B", 0.6761, 0.4028, 0.1744], ["O", 0.4837, 0.5857, 0.7954], ["B", 0.367, 0.5174, 0.3723], ["O", 0.9021, 0.4348, 0.0759], ["N", 0.1098, 0.8165, 0.4407], ["O", 0.9727, 0.2363, 0.8905], ["O", 0.5129, 0.3857, 0.7914], ["B", 0.9356, 0.2212, 0.2316], ["B", 0.9245, 0.5739, 0.3467], ["O", 0.7991, 0.5832, 0.0326], ["N", 0.4866, 0.9804, 0.1727], ["B", 0.5681, 0.0855, 0.4129], ["B", 0.0884, 0.9499, 0.6494], ["B", 0.1344, 0.4075, 0.519], ["Mg", 0.1029, 0.1439, 0.8597], ["O", 0.6318, 0.7727, 0.5877], ["O", 0.3918, 0.493, 0.4776], ["B", 0.5705, 0.704, 0.5165], ["B", 0.7281, 0.3727, 0.5146], ["O", 0.0439, 0.8414, 0.058], ["O", 0.7729, 0.1304, 0.6481], ["O", 0.7148, 0.6151, 0.6666], ["O", 0.476, 0.3349, 0.095], ["O", 0.6096, 0.5988, 0.5045], ["O", 0.3963, 0.6149, 0.3274], ["B", 0.5556, 0.262, 0.1181], ["N", 0.4439, 0.7973, 0.2743], ["B", 0.1947, 0.8405, 0.5193], ["B", 0.031, 0.951, 0.0396], ["O", 0.1616, 0.2005, 0.7267], ["B", 0.0779, 0.922, 0.8521], ["B", 0.379, 0.8053, 0.7211], ["O", 0.299, 0.066, 0.3542], ["N", 0.0481, 0.3644, 0.4694], ["N", 0.0653, 0.6569, 0.0167], ["B", 0.4187, 0.9608, 0.8547], ["O", 0.8719, 0.2789, 0.7239], ["N", 0.7746, 0.4423, 0.23], ["B", 0.8621, 0.8395, 0.6686], ["O", 0.0357, 0.7896, 0.2825], ["B", 0.3973, 0.6065, 0.7222], ["N", 0.9169, 0.261, 0.3364], ["B", 0.9436, 0.5641, 0.8268], ["N", 0.3763, 0.8518, 0.8305], ["N", 0.6823, 0.0027, 0.7577], ["N", 0.3454, 0.1111, 0.0864], ["O", 0.1562, 0.9518, 0.2878], ["O", 0.9683, 0.8127, 0.6933], ["N", 0.77, 0.7957, 0.7262], ["O", 0.8615, 0.1447, 0.1933], ["B", 0.8123, 0.2336, 0.6422]]}, "structure_after_r2scan": {"lattice_angstrom": [[12.082, 0.29, -0.206], [0.29, 12.031, -0.317], [-0.206, -0.317, 12.652]], "sites_fractional": [["O", 0.9775, 0.0354, 0.0959], ["B", 0.2559, 0.1612, 0.0458], ["B", 0.9146, 0.9768, 0.55], ["B", 0.6259, 0.9399, 0.8353], ["O", 0.5308, 0.1537, 0.1137], ["O", 0.8454, 0.8951, 0.5923], ["B", 0.8678, 0.4826, 0.1768], ["B", 0.4546, 0.2815, 0.7948], ["N", 0.5217, 0.9868, 0.8745], ["Mg", 0.0283, 0.3204, 0.0177], ["O", 0.0994, 0.971, 0.7725], ["O", 0.6851, 0.4447, 0.5784], ["Mg", 0.6781, 0.9655, 0.5994], ["B", 0.0706, 0.7617, 0.9822], ["N", 0.333, 0.7177, 0.9772], ["B", 0.3531, 0.7762, 0.8992], ["N", 0.9359, 0.5638, 0.2275], ["Mg", 0.641, 0.0578, 0.1966], ["O", 0.4812, 0.1447, 0.3809], ["B", 0.0168, 0.7384, 0.786], ["O", 0.7811, 0.2712, 0.5443], ["O", 0.0846, 0.9899, 0.9479], ["O", 0.3309, 0.2666, 0.3589], ["B", 0.6531, 0.5545, 0.5734], ["N", 0.4748, 0.762, 0.4607], ["B", 0.8848, 0.22, 0.8193], ["O", 0.8755, 0.0328, 0.4715], ["B", 0.8567, 0.5016, 0.9884], ["Mg", 0.9754, 0.7042, 0.1563], ["B", 0.799, 0.8792, 0.1063], ["B", 0.4701, 0.4714, 0.7602], ["B", 0.9999, 0.2952, 0.4159], ["N", 0.2461, 0.434, 0.557], ["O", 0.1723, 0.8712, 0.6227], ["N", 0.4171, 0.4955, 0.6592], ["O", 0.8578, 0.5138, 0.3945], ["N", 0.8211, 0.7716, 0.0945], ["O", 0.3538, 0.0594, 0.8535], ["O", 0.0123, 0.9951, 0.6061], ["Mg", 0.8039, 0.1555, 0.4056], ["B", 0.7524, 0.7776, 0.8326], ["O", 0.1239, 0.4471, 0.0096], ["O", 0.3487, 0.695, 0.6864], ["B", 0.0325, 0.7489, 0.3824], ["B", 0.4329, 0.7285, 0.348], ["B", 0.1247, 0.2439, 0.2269], ["O", 0.5068, 0.1954, 0.8526], ["B", 0.102, 0.549, 0.0118], ["B", 0.3796, 0.628, 0.0262], ["O", 0.5881, 0.0244, 0.4929], ["O", 0.5945, 0.4824, 0.1505], ["B", 0.8728, 0.0596, 0.1346], ["B", 0.4906, 0.4581, 0.1043], ["O", 0.4156, 0.8612, 0.6316], ["O", 0.9798, 0.6591, 0.4044], ["O", 0.6569, 0.8317, 0.8657], ["B", 0.6942, 0.7255, 0.6542], ["B", 0.3726, 0.1589, 0.3641], ["B", 0.786, 0.4435, 0.3416], ["O", 0.3134, 0.4546, 0.3068], ["B", 0.2632, 0.2298, 0.7305], ["B", 0.3526, 0.4719, 0.5613], ["B", 0.2826, 0.3481, 0.3016], ["O", 0.0019, 0.6253, 0.7792], ["B", 0.4662, 0.0959, 0.8611], ["O", 0.1939, 0.3277, 0.2314], ["O", 0.1389, 0.1409, 0.2647], ["O", 0.1693, 0.2049, 0.9981], ["B", 0.4422, 0.0768, 0.1264], ["N", 0.9015, 0.4868, 0.8876], ["N", 0.0718, 0.7978, 0.8726], ["B", 0.46, 0.8914, 0.2215], ["O", 0.7245, 0.3772, 0.4012], ["N", 0.7827, 0.9878, 0.1268], ["B", 0.1079, 0.8719, 0.3324], ["B", 0.205, 0.0572, 0.3046], ["O", 0.2927, 0.8376, 0.4803], ["B", 0.7458, 0.0889, 0.7618], ["B", 0.3977, 0.8242, 0.5252], ["O", 0.8106, 0.1403, 0.8406], ["N", 0.3609, 0.2694, 0.7316], ["O", 0.6665, 0.1034, 0.3433], ["B", 0.8025, 0.6974, 0.0061], ["O", 0.0198, 0.2642, 0.1766], ["N", 0.4176, 0.54, 0.0681], ["O", 0.8213, 0.7259, 0.903], ["O", 0.6509, 0.2924, 0.1541], ["B", 0.6728, 0.4024, 0.1757], ["O", 0.4701, 0.5823, 0.8071], ["B", 0.3689, 0.5294, 0.3722], ["O", 0.891, 0.4343, 0.0705], ["N", 0.1014, 0.8295, 0.4375], ["O", 0.9728, 0.2358, 0.8859], ["O", 0.5102, 0.3801, 0.8078], ["B", 0.9343, 0.2259, 0.2377], ["B", 0.9248, 0.5783, 0.3379], ["O", 0.7855, 0.5886, 0.0222], ["N", 0.4909, 0.981, 0.1724], ["B", 0.5796, 0.0854, 0.4093], ["B", 0.0899, 0.9399, 0.6639], ["B", 0.1583, 0.3875, 0.5228], ["Mg", 0.1101, 0.1407, 0.859], ["O", 0.6404, 0.7842, 0.5753], ["O", 0.4016, 0.511, 0.4737], ["B", 0.5753, 0.718, 0.5032], ["B", 0.73, 0.3689, 0.5083], ["O", 0.0486, 0.8479, 0.0602], ["O", 0.7515, 0.131, 0.6581], ["O", 0.6703, 0.6174, 0.6665], ["O", 0.4655, 0.3449, 0.0967], ["O", 0.6151, 0.6085, 0.4857], ["O", 0.3897, 0.6261, 0.3267], ["B", 0.5449, 0.2658, 0.119], ["N", 0.4402, 0.8035, 0.2702], ["B", 0.1889, 0.8453, 0.5171], ["B", 0.036, 0.9581, 0.0392], ["O", 0.1667, 0.1928, 0.7328], ["B", 0.0877, 0.9145, 0.8612], ["B", 0.3758, 0.8029, 0.7101], ["O", 0.305, 0.0679, 0.353], ["N", 0.0671, 0.3392, 0.4848], ["N", 0.0678, 0.6559, 0.021], ["B", 0.4111, 0.9557, 0.8516], ["O", 0.8681, 0.2734, 0.7224], ["N", 0.7772, 0.4354, 0.2285], ["B", 0.8678, 0.8236, 0.6722], ["O", 0.0341, 0.7953, 0.2789], ["B", 0.4078, 0.6015, 0.714], ["N", 0.9279, 0.2466, 0.3471], ["B", 0.9477, 0.5571, 0.833], ["N", 0.368, 0.8474, 0.8192], ["N", 0.6864, 0.9951, 0.7638], ["N", 0.3328, 0.1078, 0.0979], ["O", 0.1581, 0.9536, 0.2913], ["O", 0.9762, 0.8016, 0.7043], ["N", 0.779, 0.7734, 0.7207], ["O", 0.8558, 0.1597, 0.1889], ["B", 0.8009, 0.2286, 0.6451]]}, "run_times": ["r²SCAN and HSE06 on the channel's crystal in our DFT code (8 atoms): 44 s on 16 vCPUs (Intel Xeon).", "melt, quench and vibrations of the glass with PET-MAD, 6 runs (138 atoms): 2,849 to 3,872 s each on 4 vCPUs (AMD EPYC).", "r²SCAN relaxation of the glass in our DFT code, 6 runs (138 atoms): 164 to 1,319 s each on 16 vCPUs (AMD EPYC, Intel Xeon).", "levels of the glass in our DFT code, once with HSE06 and twice with dielectric-dependent PBE0, 6 runs (138 atoms): 234 to 450 s each on 16 vCPUs (AMD EPYC).", "melt and quench of the insulator on the channel with PET-MAD, 10 runs (276 atoms): 718 to 1,959 s each on 16 vCPUs (AMD EPYC, Intel Xeon).", "r²SCAN relaxation of the stack in our DFT code, 10 runs (276 atoms): 259 to 540 s each on 16 vCPUs (AMD EPYC, Intel Xeon)."]}